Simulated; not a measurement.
{"formula": "C12H10CdCl2N6S2", "space_group": "P2/c", "property": "orbital make-up of the electronic states", "method": {"name": "r²SCAN+rVV10, with Löwdin's projections of the states", "program": "our DFT code", "known_error": "In our tests on 61 crystals, our DFT code and VASP agreed within 0.05 eV on a centre and 1 point on a share nine times in ten, but another choice of orbitals often changes a share by 10 to 60% of itself, and typically moves a centre by 0.1 eV, or by 0.3 for an early metal's d and 0.7 for a metal's p."}, "notes": ["Our DFT code projects the states on free atoms' orbitals, made orthogonal by Löwdin's method, and our own script averages over energy, so counts and shares are approximate.", "A shell's centre is the mean energy of the middle 80% of its filled states, over all its element's atoms, and its marks are the means around their 10% and 90% points. Its count includes its share of the bonds, so a formally empty shell has one too.", "In our tests against measurement (in arXiv:1505.05245 and arXiv:2007.11150), r²SCAN put the d states of Zn and Cd 1.6 to 3.2 eV too high.", "Energies are from the valence-band top, and states are counted down to −12 eV, or −17 for Cd 4d. A shell may have gaps between its marks, so its centre is a mean and needn't be a level. Weight in a distant band can pull a mark far out, and the centre too.", "The shares of the highest filled and the lowest empty state are means over any states that are degenerate with them. Those within 0.3 eV can differ, since a flatter band nearby can outweigh that state.", "The rest of the states lies in shells that aren't named, such as most elements' outer s, or in no orbital, as between the atoms. Most metals' empty p shells aren't projected on, so their neighbours' counts and shares take in part of that weight."], "caution": "Some of these results are doubtful; see the notes after them.", "values": {"filled_shells": {"Cd 4d": {"electrons_per_atom": 10.0, "centre_eV": -7.37, "lower_mark_eV": -8.1, "upper_mark_eV": -6.0}, "C 2p": {"electrons_per_atom": 2.4, "centre_eV": -5.59, "lower_mark_eV": -9.3, "upper_mark_eV": -2.6}, "N 2p": {"electrons_per_atom": 3.2, "centre_eV": -5.04, "lower_mark_eV": -9.3, "upper_mark_eV": -0.7}, "H 1s": {"electrons_per_atom": 0.6, "centre_eV": -7.09, "lower_mark_eV": -10.4, "upper_mark_eV": -4.8}, "S 3p": {"electrons_per_atom": 4.3, "centre_eV": -1.71, "lower_mark_eV": -5.6, "upper_mark_eV": -0.1}, "Cl 3p": {"electrons_per_atom": 5.7, "centre_eV": -2.24, "lower_mark_eV": -3.9, "upper_mark_eV": -1.7}}, "shares_within_0.3_eV_of_the_valence_band_top_percent": {"S 3p": 66, "N 2p": 28, "C 2p": 2, "Cl 3p": 1, "the rest": 2}, "shares_within_0.3_eV_of_the_conduction_band_bottom_percent": {"N 2p": 56, "C 2p": 38, "S 3p": 4, "the rest": 2}, "shares_of_the_highest_filled_state_percent": {"S 3p": 72, "N 2p": 24, "C 2p": 2, "the rest": 1}, "shares_of_the_lowest_empty_state_percent": {"N 2p": 60, "C 2p": 37, "the rest": 3}}, "structure": {"cell": {"a": 14.583, "b": 3.846, "c": 16.332, "beta": 116.4}, "sites": [["Cd", "2e", 0, 0.0154, 0.25], ["C", "4g", 0.1878, 0.0919, 0.597], ["C", "4g", 0.25, 0.1785, 0.3407], ["C", "4g", 0.277, 0.1765, 0.6725], ["C", "4g", 0.2807, 0.153, 0.0238], ["C", "4g", 0.3703, 0.0913, 0.6727], ["C", "4g", 0.3723, -0.0729, 0.597], ["N", "4g", 0.1675, 0.0537, 0.3056], ["N", "4g", 0.1924, 0.0694, 0.0258], ["N", "4g", 0.4597, 0.1379, 0.7549], ["H", "4g", 0.1125, 0.1457, 0.5919], ["H", "4g", 0.1255, 0.1483, 0.9709], ["H", "4g", 0.2754, 0.3, 0.7315], ["H", "4g", 0.2753, 0.2859, 0.9634], ["H", "4g", 0.4442, -0.1428, 0.5968], ["S", "4g", 0.3643, 0.337, 0.3901], ["Cl", "4g", 0.0125, 0.4755, 0.8729]], "relaxed_in": "r²SCAN+rVV10", "starting_structure": "a measured one from the Crystallography Open Database"}, "ground_state": {"method": "r²SCAN+rVV10", "program": "our DFT code", "energy_above_hull_meV_per_atom": 295, "magnetic_order": "none"}, "notes_on_the_results": {"notes": ["What a shell has below the lowest energy that is counted, as in the 2s bands of N, O and F, is left out, so its count can be short. That limit may run through a band here, so the marks and centres of H 1s may depend on it.", "The remaining notes are on the crystal's structure and ground state.", "The crystal's relaxation moved far from the starting structure.", "In r²SCAN+rVV10, a gap as narrow as this crystal's is often half the real one, or less."]}, "run_times": {"this_property": ["Our DFT code, r²SCAN+rVV10 single point with density of states (66 atoms, 72 k-points, 300-point k-mesh for the density of states): 2.6 min on 16 vCPUs (AMD EPYC)."]}}